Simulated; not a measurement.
{"guest": "Ga", "face": "NbSi₂(10-12)", "about": "Ga in place of Si, from the face inwards. That bears on whether it gathers at the face of a growing film of NbSi2, or is buried in it. The face was cut from the crystal with a = 4.81, c = 6.61 Å, with Si outermost.", "method": "Plane-wave PAW DFT in VASP 6.6.1, with its usual datasets at 450 eV. rev-vdW-DF2 made the structures, from the proposals of the learned potential PET-MAD. RPBE, BEEF-vdW and r²SCAN+rVV10 are single points on those, with all lengths scaled to each one's own lattice. The face is an ideal one, in a small cell with no other defect, and energies are electronic unless they say otherwise. The slab is Nb24Si52, 10.2 Å thick with its lowest 24 atoms held, in a cell of 1.02 nm² by 23.9 Å. Its k-mesh is 2×2 shifted for structures and 4×3 shifted for energies, which are extrapolated from a Gaussian smearing of 0.2 eV, and have a dipole correction. The slab's runs have no spin, and each state was tested for a magnet from one start in rev-vdW-DF2. As the clean slab relaxed, an atom moved by 0.39 Å from the ideal cut. Against rev-vdW-DF2's, lengths are +0.5% in RPBE, +0.0% in BEEF-vdW, -0.4% in r²SCAN+rVV10. The guest is counted from GaH3 less 3/2 H2, in the gas, and the atom that it replaces from solid Si, which needn't be in equilibrium with this compound.", "search": "One Si atom was replaced in each of 4 of its planes. At each site, PET-MAD relaxed 32 starts up to 1.5 Å off the site, and DFT the lowest one or two that stayed within 2.4 Å of it and left the other atoms on theirs. Any structure in which whole planes of the film had slid was set aside, even if lower, since these values are for the unfaulted film. The guest may be lower between the atoms, on top of the face, or where a neighbour has filled the site, none of which is sought here, and nor is any barrier.", "known_errors": ["Our check against measurements, mostly quoted ones, had only lone atoms in pure metals, with no halogen and only two on a lattice site. It added the interstitials' zero-point energies. For the deepest H's energy against the enthalpy of solution in the bulk, in 14 cases (H), rev-vdW-DF2 was off by a mean 0.11 eV (24% of their mean size), and by 21% in the changes between them, which met our mark. The first figure is 42% in RPBE, 52% in BEEF-vdW and 23% in r²SCAN+rVV10. For the face's state against the deepest, beside the enthalpy of segregation, in 15 cases (C, S, Si and H), rev-vdW-DF2 was off by a mean 0.29 eV (23% of their mean size), and by 56% in the changes between them, which missed our mark. The first figure is 25% in RPBE, 25% in BEEF-vdW and 30% in r²SCAN+rVV10. Those on a lattice site were off by 0.70 eV (50%) and 0.75 eV (79%), against measurements that we had marked beforehand as weak.", "In random samples, the differences between a case's states and tops moved by a mean 0.01 eV (1% of their mean size) and at most 0.10 eV, in 174 cases, with two more k-points each way in rev-vdW-DF2. Lone atoms' formation energies then moved by a mean 0.01 eV (1% of their mean size) and at most 0.14 eV, in 171 cases. The Bader charges' grid wasn't tested.", "Our DFT code, a second code with its own datasets, differed on the energies between states and tops by a mean 0.02 eV (1% of their mean size) and at most 0.14 eV, in 122 cases, and in r²SCAN+rVV10 by a mean 0.02 eV (1% of their mean size) and at most 0.15 eV, in 122 cases. It didn't repeat the formation energies.", "On lattice sites, a larger slab moved those differences in rev-vdW-DF2 by a mean 0.11 eV (13% of their mean size) and at most 0.53 eV, in 18 cases, and the formation energies by a mean 0.09 eV (5% of their mean size) and at most 0.59 eV, in 20 cases.", "Between the atoms, a larger slab moved those differences in rev-vdW-DF2 by a mean 0.08 eV (4% of their mean size) and at most 0.37 eV, in 9 cases, and the formation energies by a mean 0.05 eV (4% of their mean size) and at most 0.20 eV, in 9 cases.", "With three times the starts, on the same potential, 1 of 119 states and 1 of 15 tops were new or over 0.05 eV lower."], "sites": [{"site_under_the_outermost_atoms_Å": 0.0, "the_guest_lies": "in the site", "formation_energy_eV": {"rev-vdW-DF2": -1.17, "RPBE": -0.82, "BEEF-vdW": -1.05, "r²SCAN+rVV10": -1.13, "range": "0.35 eV, 34% of their mean size", "signs": "agree"}, "energy_over_that_at_4.1_Å_eV": {"rev-vdW-DF2": -0.21, "RPBE": -0.25, "BEEF-vdW": -0.32, "r²SCAN+rVV10": -0.08, "range": "0.24 eV, 112% of their mean size", "signs": "agree"}, "in_rev-vdW-DF2": {"move_off_the_site_Å": 0.19, "height_over_the_clean_face's_outermost_atoms_Å": 0.18, "nearest_neighbours_Å": {"Si": [2.6, 2.64], "Nb": [2.76, 2.76, 2.81]}, "bader_charge_e": -0.15, "largest_move_of_a_film_atom_Å": 0.06, "it_and_its_neighbours_Å": "Ga 0.00 0.00 0.18; Si -1.18 -0.99 -1.91; Si 0.01 2.12 -1.38; Nb 1.25 -2.04 -1.19; Nb -2.41 0.98 -0.76; Nb 2.47 0.97 -0.75"}}, {"site_under_the_outermost_atoms_Å": 0.4, "the_guest_lies": "in the site", "formation_energy_eV": {"rev-vdW-DF2": -1.37, "RPBE": -1.03, "BEEF-vdW": -1.27, "r²SCAN+rVV10": -1.36, "range": "0.34 eV, 27% of their mean size", "signs": "agree"}, "energy_over_that_at_4.1_Å_eV": {"rev-vdW-DF2": -0.42, "RPBE": -0.47, "BEEF-vdW": -0.53, "r²SCAN+rVV10": -0.32, "range": "0.21 eV, 48% of their mean size", "signs": "agree"}, "in_rev-vdW-DF2": {"move_off_the_site_Å": 0.19, "height_over_the_clean_face's_outermost_atoms_Å": -0.21, "nearest_neighbours_Å": {"Si": [2.59, 2.65], "Nb": [2.8, 2.8, 2.83]}, "bader_charge_e": -0.11, "largest_move_of_a_film_atom_Å": 0.06, "it_and_its_neighbours_Å": "Ga 0.00 0.00 -0.21; Si 1.15 -0.97 -2.32; Si -0.02 2.00 -1.94; Nb 2.42 1.00 -1.20; Nb -1.28 -2.09 -1.57; Nb -2.46 1.01 -1.19"}}, {"site_under_the_outermost_atoms_Å": 1.9, "the_guest_lies": "in the site", "formation_energy_eV": {"rev-vdW-DF2": -0.76, "RPBE": -0.35, "BEEF-vdW": -0.53, "r²SCAN+rVV10": -0.83, "range": "0.48 eV, 78% of their mean size", "signs": "agree"}, "energy_over_that_at_4.1_Å_eV": {"rev-vdW-DF2": 0.2, "RPBE": 0.21, "BEEF-vdW": 0.2, "r²SCAN+rVV10": 0.22, "range": "0.02 eV, 10% of their mean size", "signs": "agree"}, "in_rev-vdW-DF2": {"move_off_the_site_Å": 0.06, "height_over_the_clean_face's_outermost_atoms_Å": -1.94, "nearest_neighbours_Å": {"Si": [2.53, 2.58, 2.59, 2.82, 2.82], "Nb": [2.62, 2.68, 2.75, 2.77, 2.87]}, "bader_charge_e": -0.2, "largest_move_of_a_film_atom_Å": 0.07, "it_and_its_neighbours_Å": "Ga 0.00 0.00 -1.94; Si 1.19 1.04 0.04; Si -1.14 -1.91 -3.25; Si 0.09 -2.08 -0.40; Nb -1.21 1.96 -0.69; Nb 1.24 -0.82 -4.18; Nb -2.42 -1.05 -1.17; Nb 2.45 -1.04 -1.15; Si 2.39 1.16 -2.89; Si -2.39 1.17 -2.86; Nb 0.02 2.25 -3.73"}}, {"site_under_the_outermost_atoms_Å": 4.1, "the_guest_lies": "in the site", "formation_energy_eV": {"rev-vdW-DF2": -0.95, "RPBE": -0.57, "BEEF-vdW": -0.74, "r²SCAN+rVV10": -1.05, "range": "0.48 eV, 58% of their mean size", "signs": "agree"}, "in_rev-vdW-DF2": {"move_off_the_site_Å": 0.05, "height_over_the_clean_face's_outermost_atoms_Å": -4.1, "nearest_neighbours_Å": {"Si": [2.58, 2.61, 2.7, 2.77, 2.81], "Nb": [2.65, 2.68, 2.78, 2.81, 2.84]}, "bader_charge_e": -0.15, "largest_move_of_a_film_atom_Å": 0.09, "it_and_its_neighbours_Å": "Ga 0.00 0.00 -4.10; Si 0.05 2.44 -3.25; Si 1.19 -1.88 -5.47; Nb -0.04 0.26 -1.46; Nb -1.23 -0.86 -6.32; Si 2.33 1.04 -4.97; Si -0.08 -2.20 -2.41; Nb 2.40 -1.13 -3.27; Nb -0.01 2.18 -5.87; Si -2.46 1.03 -4.97; Nb -2.47 -1.13 -3.26"}}], "run_times": ["rev-vdW-DF2 single points on a crystal at several volumes in VASP, 2 runs (2 to 9 atoms): 395 to 774 s each on 16 vCPUs (AMD EPYC).", "RPBE single points on a crystal at several volumes in VASP, 2 runs (2 to 9 atoms): 23 to 153 s each on 16 vCPUs (AMD EPYC).", "BEEF-vdW single points on a crystal at several volumes in VASP, 2 runs (2 to 9 atoms): 395 to 795 s each on 16 vCPUs (AMD EPYC).", "r²SCAN+rVV10 single points on a crystal at several volumes in VASP, 2 runs (2 to 9 atoms): 367 to 637 s each on 16 vCPUs (AMD EPYC).", "a search with the learned potential PET-MAD, 5 runs (76 atoms): 39 to 61 s each on 16 vCPUs (AMD EPYC, Intel Xeon).", "rev-vdW-DF2 relaxation of a slab in VASP, with the learned potential PET-MAD choosing the steps, 6 runs (76 atoms): 799 to 1,265 s each on 16 vCPUs (AMD EPYC).", "rev-vdW-DF2 single point on a slab in VASP, with Bader's charges by critic2, 5 runs (76 atoms): 550 to 1,040 s each on 16 vCPUs (AMD EPYC, Intel Xeon).", "RPBE, BEEF-vdW and r²SCAN+rVV10 single points on a slab in VASP, 5 runs (76 atoms): 3,583 to 6,638 s each on 16 vCPUs (AMD EPYC, Intel Xeon).", "rev-vdW-DF2 test for spin in VASP, 5 runs (76 atoms): 895 to 1,407 s each on 16 vCPUs (AMD EPYC, Intel Xeon).", "rev-vdW-DF2 relaxation of a molecule, and its single points in four functionals, in VASP, 2 runs (2 to 4 atoms): 132 to 321 s each on 16 vCPUs (AMD EPYC)."]}